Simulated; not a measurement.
{"formula": "Y3Ni2Sn4", "space_group": "C2/m", "property": "electric field gradients and quadrupole couplings", "method": {"name": "r²SCAN", "program": "our DFT code", "known_error": "In our tests on 74 crystals, 83 quadrupole couplings of various elements lay typically 10% from the measured ones, and within 25% four times in five, though small ones can be far off."}, "notes": ["The gradients are for atoms at rest. Vzz is the tensor's principal value of largest size. A coupling is the size of eQVzz/h, for the isotope's tabulated quadrupole moment Q (Stone, IAEA, INDC(NDS)-0833, 2021). A site's number counts its element's sites in the structure's order.", "Spin–orbit coupling is left out, which can move the gradients at and beside Sn. In our tests it moved some heavy elements' by next to nothing, and Bi's in Bi₂Se₃ by over half.", "The gradient at Ni is less sure than the known error says. In our repeats of gradients over 0.3 × 10²¹ V/m² that passed our other checks, our DFT code's and VASP's sizes differed by over a quarter at 17 of 48 sites of Ni and 12 of 44 of Ir, against 4% of all others."], "caution": "Some of these results are doubtful; see the notes after them.", "structure": {"cell": {"a": 11.27, "b": 4.497, "c": 8.558, "beta": 103.92}, "sites": [["Y", "2a", 0, 0, 0], ["Y", "4i", 0.3508, 0, 0.3408], ["Ni", "4i", 0.4063, 0, 0.7206], ["Sn", "4i", 0.0739, 0, 0.3838], ["Sn", "4i", 0.2798, 0, 0.9156]], "relaxed_in": "r²SCAN", "starting_structure": "a guess, made by putting other elements into a known structure and scaling its cell"}, "values": {"sites": {"Y1": {"Vzz_1e21_V_per_m2": 4.04, "asymmetry": 0.7}, "Y2": {"Vzz_1e21_V_per_m2": -2.27, "asymmetry": 0.6}, "Ni": {"Vzz_1e21_V_per_m2": 1.92, "asymmetry": 0.69, "Vzz_axis": "along a", "isotope": "61Ni", "quadrupole_coupling_size_MHz": 7.51, "highest_NQR_line_MHz": 4.05}, "Sn1": {"Vzz_1e21_V_per_m2": -15.7, "asymmetry": 0.98}, "Sn2": {"Vzz_1e21_V_per_m2": 12.8, "asymmetry": 0.77}}}, "ground_state": {"method": "r²SCAN", "program": "our DFT code", "energy_above_hull_meV_per_atom": 89, "magnetic_order": "none"}, "notes_on_the_results": {"notes": ["By Löwdin's projections, Ni's d orbitals hold 8.96 electrons, and dxy + dx²−y² − (dxz + dyz)/2 − dz² is −0.02, with z along the axis of Vzz. These counts move charge from anions to cations, so they compare only between sites with like neighbours, and to about 0.03 electron. A positive imbalance makes Vzz more positive, but uneven p orbitals, which aren't counted, often outweigh it.", "At Y1, Y2, Sn1 and Sn2, a coarser mesh of k-points may change the gradient by up to a quarter, or by 0.04 × 10²¹ V/m² where it is small.", "Where the asymmetry is near 1, Vzz's sign and axis say little.", "The remaining notes are on the crystal's structure and ground state.", "Started from a learned potential's guess instead, DFT relaxes the crystal into another form, with space group C2/m and 22.60 Å³ per atom, which is 80 meV per atom lower.", "Another structure of this formula, one from Alexandria in space group C2/m too but with its atoms arranged differently, lies 80 meV per atom below the crystal."]}, "run_times": {"this_property": ["Our DFT code, r²SCAN single point with electric field gradients, 2 runs (9 atoms): 12 s (972 k-points) and 65 s (1,920 k-points) on 16 vCPUs.", "Our DFT code, r²SCAN single point (9 atoms, 480 k-points): 9 s on 16 vCPUs (AMD EPYC).", "Together these used 23 vCPU-minutes."]}}